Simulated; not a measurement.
{"formula": "SrMgGe", "space_group": "Pnma", "property": "point defect", "of": {"defect": "N on Ge's site"}, "method": {"name": "r²SCAN supercell at one k-point, searched from several starting structures in PBEsol, corrected for its size, and set against HSE06's band edges", "program": "VASP 6.6.1, with our DFT code for the band edges and the permittivity, and pydefect 0.10.1 for the correction", "known_error": "Twenty donors' levels were 0.15 eV from measured ones on average, but the seven deeper than 0.1 eV were 0.4 off and the worst 1.4; formation energies were 0.5 eV off for Schottky and Frenkel pairs, nearly all in halides, and a like calculation of neutral oxygen vacancies was 0.8 eV off."}, "notes": ["Aligned by the mean electrostatic potential, HSE06's valence-band top lies 0.12 eV below r²SCAN's, and its conduction-band bottom 0.02 eV below r²SCAN's, whose gap is 0.30 eV with the supercell's settings. Unless it is said below, a deep level stays put while those edges move, so its depth changes by that edge's shift.", "N₂ is taken as no richer than at 1000 K and 1 bar, and all else is at 0 K.", "The remaining notes are on the crystal's structure and ground state.", "A real form can lie above another if it is made at high pressure or temperature. DFT can also misrank two forms, as r²SCAN puts rutile above anatase, and hcp Co above bcc."], "caution": "Some of these results are doubtful; see the notes after them.", "values": {"host_band_gap_eV": 0.39, "stable_charges": [1, 0], "transition_levels": [{"charges": "+1/0", "above_valence_band_eV": 0.16, "below_conduction_band_eV": 0.24}], "formation_energy_with_fermi_level_at_valence_band_top_eV": {"+1": 1.63, "0": 1.79, "-1": 2.39}, "formation_energy_with_fermi_level_in_mid_gap_eV": 1.79, "growth_for_these_energies": {"favours_the_defect": "most", "chemical_potentials_from_elements_at_0_K_eV": {"N": -2.17, "Ge": -1.64}, "in_equilibrium_with": ["solid Sr₂Ge from the Materials Project", "solid Mg₃N₂ from the Materials Project", "solid SrMg₂ from the Materials Project"]}, "unpaired_electrons": {"+1": 0, "0": 1}, "capture_of_a_carrier": {"charge_before": 1, "captures": "electron", "zero_phonon_line_eV": 0.23, "relaxation_energy_eV": 0.23, "mean_phonon_energy_meV": 22, "huang_rhys_factor": 10.3, "classical_barrier_to_nonradiative_capture_eV": 0.0, "emission_peak_if_radiative_eV": null, "emission_width_at_300_K_eV": null}}, "structure": {"cell": {"a": 7.842, "b": 4.605, "c": 8.567}, "sites": [["Sr", "4c", 0.0151, 0.25, 0.1834], ["Mg", "4c", 0.1413, 0.25, 0.5629], ["Ge", "4c", 0.2803, 0.25, 0.8914]], "relaxed_in": "r²SCAN", "starting_structure": "a calculated one from the Materials Project"}, "ground_state": {"method": "r²SCAN", "program": "our DFT code", "energy_above_hull_meV_per_atom": 11, "magnetic_order": "none"}, "notes_on_the_results": {"notes": ["Charges from +1 to −1 were calculated, in a supercell of 48 atoms whose images lie 11.6 Å apart. There, at one mean-value k-point, away from Γ, VASP relaxed eleven defect structures with PBEsol, and then, with r²SCAN, the best at each charge that the defect held. A relaxation stops, often at its first step in the second functional, once it is predicted to gain under 4 meV more in the first or 8 meV in the second, and that gain is counted. One that runs out of steps may have up to 50 meV left. The size correction (after Kumagai and Oba) uses a static permittivity of 23 to 31 by axis, from our DFT code's perturbation theory with r²SCAN. That functional gives this crystal a direct gap of only 0.32 eV, so the permittivity is a rough one, from a coarse k-mesh that avoids the points of high symmetry.", "No negative state was found to be stable in the gap (though the crossing (0/−1) lies only 0.21 eV inside the conduction band).", "At a charge of +1, it has 3 Mg at 2.11 to 2.15 Å and 2 Sr at 2.62 to 2.76 Å, where Ge had 4 Mg at 2.80 to 3.02 Å and 5 Sr at 3.25 to 3.33 Å (of which 4 Sr are now 4.00 to 4.27 Å away and 1 Mg is now 4.69 Å away), and lies 1.3 Å off the site. At a charge of 0, with one unpaired electron and 36% of the atoms' spin on one N and one Mg, it has 3 Mg at 2.09 to 2.14 Å and 2 Sr at 2.60 to 2.65 Å, where Ge had 4 Mg at 2.80 to 3.02 Å and 5 Sr at 3.25 to 3.33 Å (of which 4 Sr are now 4.02 to 4.33 Å away and 1 Mg is now 4.65 Å away), and lies 1.5 Å off the site.", "At a charge of +1 the defect can capture an electron from the conduction-band bottom, which frees 0.23 eV. The atoms then move, by 2.2 amu^½ Å in mass-weighted distance, and give 0.23 eV to phonons, so the emission peaks at 0.01 eV. Of that relaxation, 0.06 eV is the correction for the cell's size, mostly for the ions' polarisation beyond it. The motion and its forces are only those within the cell. By the forces that set off that motion, the phonons' mean energy is 22 meV, and so the Huang–Rhys factor is 10. That makes the band 0.17 eV wide at half its height in the cold, and 0.26 eV at 300 K. The two states' parabolas cross 0.00 eV up, which is the classical barrier to capture without light. Any error in HSE06's gap passes into these energies. Stiff modes rule the phonons' mean energy, so the Huang–Rhys factor is a lower bound. By these energies so much of what the capture frees goes to phonons that it would hardly give light, so its peak and width are only for information. In our tests in GaN, this method's emission peaks were 0.15 to 0.9 eV too low.", "Not every starting structure settled in the search for a distortion that traps an electron at a charge of +1, so a lower state at a charge of 0 may have been missed.", "At a charge of −1, where it isn't stable, the last carriers may be the band's own, which only so small a cell holds near the defect. Only the nearest neighbours are listed, so longer bonds may be left out.", "The remaining notes are on the crystal's structure and ground state.", "The crystal lies 11 meV per atom above another structure of this formula, one built by analogy with a form of BaMgGe, in space group P4/nmm.", "In r²SCAN, a gap as narrow as this crystal's is often half the real one, or less."]}, "run_times": {"this_property": ["Our DFT code, r²SCAN single point (12 atoms, 45 k-points): 9 s on 4 vCPUs (AMD EPYC).", "Our DFT code, HSE06 single point with band energies (12 atoms, 54 k-points, bands at 4 k-points): 85 s on 16 vCPUs (AMD EPYC).", "Our DFT code, r²SCAN single point with band energies (12 atoms, 72 k-points, bands at 4 k-points): 10 s on 4 vCPUs (AMD EPYC).", "Our DFT code, r²SCAN DFPT permittivity and Born charges with their ground state (12 atoms, 45 k-points): 1.7 min on 16 vCPUs (AMD EPYC).", "Our DFT code, r²SCAN DFPT Γ-point phonons with their ground state (12 atoms, 45 k-points): 11 min on 16 vCPUs (AMD EPYC).", "pydefect, finite-size charge corrections, 11 runs: 2 to 4 s each on 4 vCPUs (Intel Xeon), summing to 34 s.", "Its runs, timed or not, include those on the perfect crystal, and any on an element, but not those behind its hull of competing phases."]}}